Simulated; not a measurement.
{"formula": "BaPaPO2", "space_group": "P4mm", "property": "electric field gradients and quadrupole couplings", "method": {"name": "r²SCAN", "program": "dft", "known_error": "In our tests on 74 crystals, 83 quadrupole couplings of various elements lay typically 10% from the measured ones, and within 25% four times in five, though small ones can be far off."}, "notes": ["The gradients are for atoms at rest. Vzz is the tensor's principal value of largest size. A coupling is the size of eQVzz/h, for the isotope's tabulated quadrupole moment Q (Stone, IAEA, INDC(NDS)-0833, 2021). The gradients are calculated with harder PAW data than usual, which can change the gradients at elements other than Pa by about a tenth.", "Spin–orbit coupling is left out, which can move the gradients at and beside Pa. In our tests it moved some heavy elements' by next to nothing, and Bi's in Bi₂Se₃ by over half.", "The remaining notes are on the crystal's structure and ground state.", "Few compounds of Pa have been made, so a missing competing phase is likelier than usual.", "Where empty 5f levels set the gap, that in r²SCAN can be far narrower than a hybrid functional's, and we haven't tested it against measurement.", "With spin–orbit coupling a gap in r²SCAN is usually too narrow, so it needn't be nearer the real one than the gap without."], "values": {"sites": {"Ba": {"Vzz_1e21_V_per_m2": 15.0, "asymmetry": 0.0, "isotope": "137Ba", "quadrupole_coupling_size_MHz": 85.6, "highest_NQR_line_MHz": 42.8}, "Pa": {"Vzz_1e21_V_per_m2": 36.3, "asymmetry": 0.0, "Vzz_axis": "along c"}, "P": {"Vzz_1e21_V_per_m2": -0.25, "asymmetry": 0.0}, "O": {"Vzz_1e21_V_per_m2": 0.71, "asymmetry": 0.31, "isotope": "17O", "quadrupole_coupling_size_MHz": 0.437, "highest_NQR_line_MHz": 0.129}}}, "structure": {"cell": {"a": 4.386, "c": 5.601}, "sites": [["Ba", "1a", 0, 0, 0], ["Pa", "1b", 0.5, 0.5, 0.4008], ["P", "1b", 0.5, 0.5, 0.8847], ["O", "2c", 0.5, 0, 0.3527]], "relaxed_in": "r²SCAN", "starting_structure": "a calculated one from the Alexandria database"}, "ground_state": {"method": "r²SCAN", "program": "dft", "energy_above_hull_meV_per_atom": 39, "magnetic_order": "none"}, "run_times": {"this_property": ["r²SCAN single point with electric field gradients (5 atoms, 360 k-points, 800 eV cutoff): 37 s on 4 vCPUs (Intel Xeon)."]}}